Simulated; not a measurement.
{"step": "acac* + CH3OH* → Hacac* + CH3O*", "abbreviations": {"Hacac": "acetylacetone (enol), C5H8O2", "acac": "acetylacetonate, C5H7O2"}, "face": "Ir(100)", "about": "Part of a network of reactions for the thermal atomic layer deposition of Ir on itself. The slab was cut from the crystal at rev-vdW-DF2's lattice (a = 3.859 Å), and is 7.7 Å thick, with its lowest 60% of atoms held. In rev-vdW-DF2 its surface energy is 22% above that of the lowest face that was tried, (111). In rev-vdW-DF2's tests of this slab with Cl, CO and an adatom, a finer k-mesh than the energies' moved an energy of adsorption by up to 0.009 eV (0.5%), a wider cell (where the site was the same) by 0.02 eV (0.9%), and more held layers by 0.06 eV (3.3%), where the percentages are of those energies' mean size. This face is as it was cut. A real clean Ir(100) takes on a denser, nearly hexagonal top layer, which many adsorbates undo, and which wasn't calculated.", "method": "Plane-wave PAW DFT in our DFT code. rev-vdW-DF2 made the structures and vibrations, from starts that learned potentials proposed, and r²SCAN+rVV10, optB88-vdW and RPBE are single points on those structures. optB88-vdW is close kin to rev-vdW-DF2, so their agreement shows little, and RPBE has no dispersion, so it binds large fragments too weakly. A star marks what is adsorbed. Each fragment is alone in its cell on a clean face, where a film that grows is crowded and rough. Energies are electronic, with no zero-point energy unless they say so. The slab is Ir80, with its lowest 48 atoms held, in a cell of 1.19 nm² by 25 Å, with a dipole correction. Its k-mesh is 2×2 shifted for structures and 3×3 shifted for energies, which are extrapolated from a Gaussian smearing of 0.2 eV. Each energy had a search for lower electronic states. rev-vdW-DF2's also tested for a magnet, and the other methods have spin only where it found one. Wavenumbers are with the slab held still, so by the reduced mass the stretch of a bond to one of its atoms is too low, by up to about half where that atom is much the lighter. Reactants and products are each at their lowest found, and apart, from runs that aren't among those timed here. Atoms count as bonded within 1.22 times the sum of their covalent radii plus 0.1 Å, and hollows of different stacking aren't told apart.", "search": "The learned potential PET-MAD began 18 scans and 40 guesses with the bonds half made, and refined the lowest, which it also tried at 24 other places. Another learned potential climbed from 32 copies of the lowest tops. DFT tried 3 of the lowest paths, and a lower one may exist. Moves between sites and conformers are taken to be faster than the step. One calculator jumped between all these structures, which is the likely cause of any warning on its trajectory's energy.", "known_errors": ["Against 15 barriers of small molecules on Ru, Rh, Ir and NiAl, derived from measurements (three are those of functionals that match molecular beams, one of them RPBE), the mean absolute error was 0.41 eV (46% of the mean size) in rev-vdW-DF2, 0.50 (55%) in r²SCAN+rVV10, 0.35 (39%) in optB88-vdW and 0.16 (18%) in RPBE. On average rev-vdW-DF2 put the 7 from the gas 0.56 eV (77%) too low, the 5 splittings on the surface 0.29 eV (31%) too low and the 3 recombinations 0.28 eV (22%) too high. In rev-vdW-DF2, 29 differences between them of over 0.2 eV (0.87 on average) were 58% off, and 86% had the right sign. So rev-vdW-DF2 missed our pass mark (0.2 eV and 25%, with differences under 50% off and 85% right in sign). RPBE met it. Trends between faces are barely tested. No measured case had a halogen, a precursor or a large ligand, or was on Mo or a silicide.", "A random 162 steps were searched again on PET-MAD alone, about three times as hard and from another seed. In rev-vdW-DF2 its top was over 0.1 eV lower (about 14% of a typical barrier) in 24, and that much higher in 11. Only 10 of the lower ones were converged saddles that lead to the products, and those were at most 0.5 eV lower.", "As a test of the program alone, VASP made r²SCAN+rVV10 single points on the same structures for 1099 steps of smaller fragments without spin. Its barriers differed from our DFT code's by a mean 0.004 eV (0.6% of their mean size), and by at most 0.03."], "outcome": "The top is a saddle that was converged on DFT's forces, with a negative curvature along its mode. DFT relaxations from its two sides gave the structures before and after it. Those could stop at 0.05 eV/Å, so either may be a shelf and no true minimum.", "top_above_the_reactants_eV": {"r²SCAN+rVV10": 0.54, "RPBE": 0.89}, "reaction_energy_eV": {"rev-vdW-DF2": -0.35, "r²SCAN+rVV10": -0.42, "optB88-vdW": -0.33, "RPBE": -0.1, "range": "0.32 eV, 107% of their mean size (0.09 eV without RPBE)", "signs": "agree"}, "rates": {"about": "By transition-state theory, at kT/h over the highest in free energy of the top and the two sides, with no tunnelling, diffusion or count of equivalent paths. Where two fragments meet, a constant is per site, and is to be multiplied by both coverages. The adsorbate's atoms vibrate harmonically on a rigid slab, with imaginary modes and those under 50 cm⁻¹ raised to that, which understates the entropy of what is loosely bound.", "°C": [200, 300, 400], "forward": {"rev-vdW-DF2_zero_point_change_to_the_top_eV": -0.13, "rev-vdW-DF2_prefactor_over_the_top_at_300_°C_per_s": "2.8e+11", "log10_rate_constant_per_s": {"rev-vdW-DF2": [7.9, 8.5, 8.9], "r²SCAN+rVV10": [7.1, 7.8, 8.4], "optB88-vdW": [7.8, 8.4, 8.9], "RPBE": [3.4, 4.8, 5.8], "range": [4.5, 3.7, 3.1], "range_without_RPBE": [0.8, 0.7, 0.5]}}, "backward": {"rev-vdW-DF2_zero_point_change_to_the_top_eV": -0.12, "rev-vdW-DF2_prefactor_over_the_top_at_300_°C_per_s": "6.0e+12", "log10_rate_constant_per_s": {"rev-vdW-DF2": [5.3, 6.6, 7.6], "r²SCAN+rVV10": [3.8, 5.4, 6.6], "optB88-vdW": [5.4, 6.7, 7.7], "RPBE": [3.5, 5.2, 6.3], "range": [1.9, 1.5, 1.4], "range_without_RPBE": [1.6, 1.3, 1.1]}}}, "in_rev-vdW-DF2": {"apart": {"acac*": "C to 1 Ir (×2); O to 1 Ir (×2); C to 2 Ir", "CH3OH*": "O to 1 Ir", "Hacac*": "C to 1 Ir (×2); O to 1 Ir (×2); C to 2 Ir", "CH3O*": "O to 2 Ir"}, "along_the_path": {"before": {"eV_against_the_top_on_the_structures_mesh": -0.2, "parting_O19–H20_Å": 1.01, "forming_O6–H20_Å": 1.7, "bonded": "C to 1 Ir (×3); O to 1 Ir (×2); O to 2 Ir"}, "top": {"eV_against_the_top_on_the_structures_mesh": 0.0, "parting_O19–H20_Å": 1.19, "forming_O6–H20_Å": 1.28, "bonded": "C to 1 Ir (×3); O to 1 Ir; O to 2 Ir (×2)"}, "after": {"eV_against_the_top_on_the_structures_mesh": -0.17, "parting_O19–H20_Å": 1.79, "forming_O6–H20_Å": 1.01, "bonded": "C to 1 Ir (×3); O to 1 Ir; O to 2 Ir (×2)"}}, "at_the_top": {"bonds_to_the_slab_Å": {"C5–Ir(s)": [2.19], "O6–Ir(s)": [2.17], "C7–Ir(s)": [2.1], "C9–Ir(s)": [2.12], "O14–Ir(s)": [2.16, 2.32], "O19–Ir(s)": [2.22, 2.34]}, "own_bonds_Å": {"C1–C5": 1.52, "C5–O6": 1.43, "C5–C7": 1.54, "C7–C9": 1.52, "C9–C10": 1.52, "C9–O14": 1.47, "C15–O19": 1.45, "O19–H20": 1.19}, "bader_charge_e": -0.97, "bader_charges_e": {"C1": 0.03, "C5": 0.38, "O6": -0.99, "C7": -0.11, "C9": 0.32, "C10": 0.03, "O14": -0.89, "C15": 0.42, "O19": -1.03}, "work_function_eV": {"clean": 5.81, "with_it": 4.65}, "d_band_centre_of_the_bonded_atoms_when_clean_eV": -2.02, "largest_move_of_a_slab_atom_Å": 0.1, "wavenumbers_cm-1": "815i 84 121 137 145 159 178 193 217 238 242 248 271 309 316 332 352 377 473 505 531 547 596 625 710 755 859 901 935 953 998 1006 1039 1062 1117 1132 1133 1147 1249 1337 1345 1392 1415 1417 1419 1419 1426 1430 1442 1492 2908 2908 2928 2936 2992 2999 3015 3026 3028 3049", "structure_Å": "C1 0.00 0.00 3.06; H2 -0.15 -1.09 2.98; H3 -0.99 0.48 2.97; H4 0.43 0.24 4.05; C5 0.93 0.52 1.97; O6 2.18 -0.17 2.03; C7 0.93 2.06 1.90; H8 0.15 2.46 2.56; C9 2.16 2.95 1.85; C10 3.13 2.84 3.01; H11 3.47 1.80 3.12; H12 4.00 3.49 2.86; H13 2.61 3.14 3.94; O14 1.81 4.36 1.67; C15 1.86 -3.39 3.00; H16 1.01 -3.12 3.65; H17 2.81 -3.18 3.50; H18 1.80 -4.45 2.72; O19 1.77 -2.59 1.79; H20 1.93 -1.43 2.01; Ir(s) 0.26 -0.24 0.03; Ir(s) 3.07 -0.26 0.05; Ir(s) 0.26 2.38 -0.06; Ir(s) 3.02 2.43 -0.01; Ir(s) 0.28 5.10 0.08; Ir(s) 3.06 5.12 0.07; Ir(s) 0.24 -3.04 0.08; Ir(s) 3.09 -3.05 0.07"}}, "run_times": ["a search for a fragment's poses with the learned potential PET-MAD (94 atoms): 1,324 s on 16 vCPUs (Intel Xeon).", "a search for a step's saddles with the learned potential PET-MAD (100 atoms): 1,137 s on 16 vCPUs (AMD EPYC).", "rev-vdW-DF2 search for a saddle and its ends in our DFT code, with the learned potential PET-MAD choosing the steps, 3 runs (100 atoms): 534 to 4,547 s each on 16 vCPUs (AMD EPYC, Intel Xeon).", "rev-vdW-DF2 relaxation of a slab in our DFT code (80 atoms): 58 s on 16 vCPUs (Intel Xeon).", "rev-vdW-DF2 single point on a slab in our DFT code, with a search for lower electronic states, 3 runs (80 to 100 atoms): 29 to 817 s each on 16 vCPUs (AMD EPYC, Intel Xeon).", "r²SCAN+rVV10 single point on a slab in our DFT code, with a search for lower electronic states, 2 runs (80 to 100 atoms): 193 to 493 s each on 16 vCPUs (AMD EPYC, Intel Xeon).", "optB88-vdW single point on a slab in our DFT code, with a search for lower electronic states, 2 runs (80 to 100 atoms): 49 to 222 s each on 16 vCPUs (AMD EPYC, Intel Xeon).", "RPBE single point on a slab in our DFT code, with a search for lower electronic states, 2 runs (80 to 100 atoms): 56 to 104 s each on 16 vCPUs (AMD EPYC, Intel Xeon).", "searches for saddles and their ends with a learned potential, and not DFT (100 atoms): 17 s on one shared H100.", "rev-vdW-DF2 relaxation of a held top in our DFT code, with the learned potential PET-MAD choosing the steps (100 atoms): 116 s on 16 vCPUs (AMD EPYC).", "rev-vdW-DF2 force constants of an adsorbate by finite differences in our DFT code, 4 runs (100 atoms): 759 to 1,686 s each on 16 vCPUs (AMD EPYC, Intel Xeon)."]}